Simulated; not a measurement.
{"material": "amorphous Nb₅₇Pb₂₂Ba₂₁ oxide", "family": "optical oxide films and glasses", "design": {"base": "Nb", "second": "Pb", "second_percent": 22, "third": "Ba", "third_percent": 21, "fourth": null, "fourth_percent": 0}, "nominal_atomic_percent": {"Ba": 7.36, "Nb": 19.96, "O": 64.97, "Pb": 7.71}, "method": "One cell of this glass, which learned potentials quenched from the melt and DFT then relaxed. One cell's values scatter about the glass's. Springs kept the hot anions from pairing. So fast a quench leaves more disorder than a real glass has, and the composition may really crystallise or unmix. VASP then calculated the cells in r²SCAN+rVV10 at one k-point, without spin. A cell counts as relaxed if no force is over 0.15 eV/Å. A learned potential proposes how the ions follow a strain or a field, and directions in which it slides are pinned. That can leave one cell's modulus a fifth too high. The moduli are Voigt's averages, an upper bound. Neighbours are counted within 1.32 times the cation's usual distance to its three nearest anions, and their means are over the cations. The mean bond length averages each kind of bond's median. The formation energy is from the elements' crystals and molecules, whose runs had their own cutoff and k-meshes, with no correction. The electrons' responses are plain r²SCAN's. The spectrum is of independent electrons on a finer mesh, with the empty bands raised by HSE06's shift. Tauc's line is fitted where α is 30,000 to 200,000 per cm, and no gap is given where it ends well below the cells' lowest transitions. The index is at 633 nm, from ε∞ in a finite field, with that spectrum's dispersion.", "check_against_measurements": {"summary": "Against measurements on dense films and bulk glasses of oxides and oxynitrides, this method's mean error, and its root-mean-square error in a change, were: density 1% low and 5% (45 cases); Young's modulus 18% low and 21% (29 cases); index 1% high and 3% (34 cases); dielectric constant κ 3% low and 37% (76 cases); Tauc gap 13% low and 23% (31 cases, and 1 with no value). Over amorphous materials of all sorts, they were 1% high and 2% for 50 bond lengths, and 1% high and 13% for 53 coordination numbers. No formation energy or thermal conductivity was compared.", "properties": {"density": {"bar": "met", "least_change_taken_as_resolved": "12%"}, "Young's modulus": {"bar": "missed, with an error in a change of 21% (23% among films), against a bar of 11% and 64% for predicting no change", "least_change_taken_as_resolved": "26%"}, "refractive index": {"bar": "missed, with an error in a change of 4.1% among films, against a bar of 3.5% and 19% for predicting no change", "least_change_taken_as_resolved": "7%"}, "dielectric constant κ": {"bar": "missed, with an error in a change of 37% (45% among films), against a bar of 15% and 90% for predicting no change", "least_change_taken_as_resolved": "57%"}, "Tauc gap": {"bar": "missed, with an error in a change of 23%, against a bar of 9% and 39% for predicting no change", "least_change_taken_as_resolved": "26%"}, "mean bond length": {"bar": "missed, with an error in a change of 2.7% among films, against a bar of 2% and 22% for predicting no change", "least_change_taken_as_resolved": "4%"}, "mean coordination number": {"bar": "missed, with an error in a change of 13% (15% among films), against a bar of 10% and 69% for predicting no change", "least_change_taken_as_resolved": "17%"}}}, "atoms_in_the_cell": {"Ba": 7, "Nb": 20, "O": 65, "Pb": 8}, "density_g_per_cm3": 5.501, "youngs_modulus_gpa": 45.058, "mean_coordination": 5.829, "mean_bond_length_angstrom": 2.265, "formation_energy_ev_per_atom": -2.743, "static_dielectric_constant": 19.573, "refractive_index": 2.091, "tauc_gap_ev": 3.969, "bulk_modulus_gpa": 37.696, "shear_modulus_gpa": 17.32, "electronic_dielectric_constant": 4.17, "hse06_gap_between_levels_at_gamma_ev": 4.162, "failures": [], "structure_from_the_learned_potential": {"cubic_cell_side_angstrom": 11.904, "positions_angstrom": {"Ba": [[11.544, 11.836, 7.023], [7.66, 4.209, 0.899], [2.092, 2.422, 2.326], [8.948, 3.138, 5.561], [4.475, 6.936, 10.675], [2.726, 9.997, 3.422], [6.297, 0.517, 3.411]], "Nb": [[1.554, 5.126, 9.285], [9.997, 0.813, 2.266], [3.581, 1.636, 5.744], [0.659, 2.112, 10.258], [8.044, 1.716, 8.937], [5.556, 3.85, 3.672], [0.461, 5.533, 3.89], [3.528, 5.695, 2.143], [8.176, 0.412, 11.662], [7.155, 5.194, 9.213], [10.599, 4.632, 10.666], [6.89, 6.426, 6.436], [4.389, 9.176, 7.199], [6.068, 10.168, 0.526], [9.079, 9.727, 1.345], [1.804, 8.79, 9.008], [9.528, 6.818, 3.723], [10.497, 9.82, 4.461], [0.954, 3.203, 6.581], [7.527, 11.154, 7.161]], "O": [[9.207, 8.717, 3.075], [4.911, 2.852, 2.254], [7.934, 3.44, 8.241], [5.044, 10.472, 2.035], [8.84, 1.793, 1.003], [8.792, 0.796, 7.299], [5.514, 5.56, 2.287], [1.38, 2.925, 8.702], [0.751, 3.798, 4.735], [11.149, 2.691, 6.919], [10.605, 8.04, 5.108], [8.295, 9.67, 7.919], [1.742, 6.942, 9.833], [1.506, 5.168, 2.332], [4.154, 0.614, 7.086], [9.105, 0.348, 9.942], [8.121, 7.033, 5.056], [3.386, 7.491, 2.082], [2.906, 10.206, 8.199], [0.296, 10.408, 4.724], [3.524, 4.951, 0.428], [11.258, 5.719, 9.329], [10.62, 5.396, 0.416], [0.823, 4.279, 10.828], [3.329, 0.711, 4.131], [5.858, 7.933, 6.687], [10.435, 5.317, 4.601], [1.403, 6.601, 4.934], [10.311, 8.702, 0.409], [1.56, 1.446, 6.171], [6.246, 0.046, 11.651], [5.233, 2.506, 5.046], [1.4, 9.575, 10.584], [1.162, 5.132, 7.369], [7.488, 2.074, 10.729], [10.33, 10.781, 2.69], [10.723, 2.699, 10.561], [7.272, 8.727, 1.291], [4.994, 9.398, 11.211], [10.021, 11.482, 0.413], [5.676, 10.329, 8.002], [3.533, 7.807, 8.23], [3.327, 4.727, 9.475], [3.054, 3.434, 6.361], [9.16, 1.232, 3.815], [8.323, 6.231, 2.488], [11.592, 1.606, 2.287], [0.296, 0.424, 9.598], [0.257, 8.808, 8.028], [6.576, 0.698, 8.431], [3.773, 9.379, 5.532], [8.066, 10.144, 11.364], [1.866, 1.854, 11.589], [7.335, 3.511, 3.448], [11.314, 6.855, 2.775], [5.893, 5.333, 7.793], [9.57, 10.693, 5.719], [8.366, 6.087, 7.593], [8.754, 4.862, 10.382], [6.811, 11.037, 5.542], [6.942, 6.99, 9.784], [6.032, 5.344, 5.145], [6.023, 4.594, 10.579], [7.864, 11.343, 1.659], [3.623, 4.786, 3.876]], "Pb": [[4.208, 3.258, 10.997], [3.514, 5.607, 6.101], [11.053, 10.565, 10.474], [0.135, 7.138, 0.665], [6.409, 7.565, 3.1], [8.612, 8.451, 9.776], [10.98, 6.858, 7.097], [4.442, 11.8, 9.237]]}}, "structure_relaxed_by_dft": {"cubic_cell_side_angstrom": 11.853, "positions_angstrom": {"Ba": [[11.502, 11.723, 7.004], [7.611, 4.113, 0.873], [1.998, 2.558, 2.375], [8.927, 3.129, 5.529], [4.543, 6.93, 10.382], [2.471, 10.067, 3.368], [6.196, 0.455, 3.373]], "Nb": [[1.597, 5.069, 9.259], [9.925, 0.72, 2.303], [3.578, 1.578, 5.663], [0.714, 2.058, 10.238], [8.063, 1.67, 8.858], [5.559, 3.896, 3.674], [0.409, 5.633, 3.932], [3.576, 5.833, 2.239], [8.163, 0.384, 11.602], [7.204, 5.16, 9.167], [10.637, 4.582, 10.675], [6.806, 6.379, 6.38], [4.377, 9.249, 7.015], [5.999, 10.099, 0.447], [8.965, 9.611, 1.364], [1.841, 8.782, 8.899], [9.36, 6.718, 3.576], [10.279, 9.689, 4.52], [0.988, 3.152, 6.55], [7.573, 11.053, 7.068]], "O": [[8.929, 8.662, 3.138], [4.998, 3.046, 2.093], [7.88, 3.418, 8.193], [4.984, 10.327, 1.988], [8.809, 1.738, 1.022], [8.846, 0.798, 7.261], [5.518, 5.775, 2.526], [1.427, 2.854, 8.662], [0.799, 3.874, 4.747], [11.123, 2.681, 6.892], [10.224, 7.95, 5.224], [8.28, 9.574, 7.895], [1.807, 6.92, 9.673], [1.5, 5.371, 2.372], [4.201, 0.473, 6.919], [9.093, 0.265, 9.892], [7.824, 6.725, 4.765], [3.409, 7.633, 2.421], [2.908, 10.217, 8.078], [0.153, 10.206, 4.814], [3.599, 5.231, 0.466], [11.286, 5.671, 9.333], [10.738, 5.323, 0.488], [0.912, 4.201, 10.819], [3.268, 0.739, 4.0], [5.804, 7.931, 6.466], [10.356, 5.241, 4.446], [1.169, 6.692, 5.139], [10.219, 8.607, 0.462], [1.561, 1.391, 6.078], [6.219, 0.051, 11.59], [5.216, 2.428, 4.905], [1.513, 9.535, 10.507], [1.215, 5.044, 7.351], [7.51, 2.032, 10.659], [10.235, 10.623, 2.723], [10.729, 2.645, 10.527], [7.113, 8.643, 1.282], [4.926, 9.41, 11.024], [9.975, 11.386, 0.45], [5.711, 10.23, 7.951], [3.508, 7.828, 7.988], [3.367, 4.68, 9.463], [3.111, 3.332, 6.386], [9.012, 1.153, 3.812], [8.576, 6.119, 2.119], [11.537, 1.499, 2.415], [0.345, 0.376, 9.558], [0.241, 8.87, 7.991], [6.608, 0.656, 8.327], [3.839, 9.496, 5.318], [8.004, 10.044, 11.316], [1.874, 1.791, 11.615], [7.353, 3.647, 3.472], [11.269, 7.054, 2.876], [5.804, 5.486, 7.888], [9.376, 10.657, 5.748], [8.312, 6.049, 7.484], [8.801, 4.805, 10.351], [6.729, 10.934, 5.497], [7.087, 6.945, 9.828], [5.828, 5.131, 5.331], [6.059, 4.547, 10.511], [7.807, 11.252, 1.652], [3.554, 4.695, 3.83]], "Pb": [[4.214, 3.32, 11.173], [3.513, 5.548, 6.159], [11.082, 10.476, 10.479], [0.205, 7.106, 0.754], [6.043, 8.002, 3.243], [8.726, 8.384, 9.735], [11.082, 6.85, 7.044], [4.482, 11.742, 9.169]]}}, "run_times": ["melt and quench on the learned potential PET-MAD-S 1.6 (with VASP's single points, to correct its pressure), 6 runs (98 to 102 atoms): 6,054 to 7,083 s each on 4 vCPUs (AMD EPYC).", "r²SCAN+rVV10 relaxation in VASP, 6 runs (98 to 102 atoms): 384 to 2,083 s each on 16 vCPUs (AMD EPYC, Intel Xeon).", "r²SCAN response to a field in VASP, with no result: 5,437 s on 16 vCPUs (Intel Xeon).", "r²SCAN+rVV10 elastic constants in VASP, 6 runs (98 to 102 atoms): 914 to 2,015 s each on 16 vCPUs (AMD EPYC, Intel Xeon).", "HSE06 levels in VASP, 4 runs (100 atoms): 388 to 491 s each on 16 vCPUs (AMD EPYC, Intel Xeon).", "r²SCAN optical spectrum in VASP, 4 runs (100 atoms): 872 to 1,733 s each on 16 vCPUs (AMD EPYC).", "r²SCAN response to a field in VASP, 3 runs (100 atoms): 2,073 to 5,742 s each on 16 vCPUs (AMD EPYC, Intel Xeon).", "r²SCAN response to a field in VASP (again, by damped steps, as the Born charges had missed their sum rule), 2 runs (100 atoms): 5,261 to 6,802 s each on 16 vCPUs (AMD EPYC, Intel Xeon).", "r²SCAN+rVV10 force constants in VASP, 2 runs (100 atoms): 723 to 1,101 s each on 16 vCPUs (AMD EPYC, Intel Xeon).", "r²SCAN response to a field in VASP (again, by damped steps, as the Born charges had missed their sum rule), with no result: 4,936 s on 16 vCPUs (Intel Xeon)."]}